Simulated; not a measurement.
{"formula": "ZnSc2S4", "space_group": "Fd-3m", "property": "spin–orbit splittings at the band edges", "method": {"name": "r²SCAN with spin–orbit coupling", "program": "dft", "known_error": "In our tests on 11 semiconductors with no atom heavier than tellurium, r²SCAN's split-off energies were typically 5% under the measured ones (in Carrier and Wei, arXiv:cond-mat/0403409), while its gaps are usually too narrow, and its spin splittings have had only one test against measurement (Sakano et al., arXiv:1205.3005)."}, "notes": ["The bands, and so the gap, were made self-consistent with spin–orbit coupling, with no atom moved.", "The crystal has an inversion, which with time reversal keeps every level twofold, so no band's spins are split."], "caution": "The crystal's structure or ground state is in some doubt; see the notes after the results.", "values": {"r²SCAN_gap_without_the_coupling_eV": 0.93, "r²SCAN_gap_with_the_coupling_eV": 0.9, "valence_top_at": "Γ", "conduction_bottom_at": "Γ", "valence_split_off_energy_eV": 0.088, "valence_spin_splitting_meV": 0, "valence_spin_splitting_coefficient_α_eV_Å": 0, "conduction_spin_splitting_meV": 0, "conduction_spin_splitting_coefficient_α_eV_Å": 0}, "measured": ["The measured band gap is 2.07 eV, at room temperature, by diffuse reflectance and photoluminescence, on a polycrystal, taken here to be of the form with space group Fd-3m (Hanzawa et al., 2026).", "A measured gap includes the effects of vibrations and of spin–orbit coupling, which usually narrow it, and an optical one is lower again by the exciton's binding. Where the gap is indirect, a value that isn't said to be direct or indirect may be the lowest direct gap.", "Measured: optical gap 2.1 eV (spinel, optical absorption).", "Measured: optical gap 2.1 eV (at 300 K, by optical measurement)."], "structure": {"origin_choice": 2, "cell": {"a": 10.491}, "sites": [["Zn", "8a", 0.125, 0.125, 0.125], ["Sc", "16d", 0.5, 0.5, 0.5], ["S", "32e", 0.2545, 0.2545, 0.2545]], "relaxed_in": "r²SCAN", "starting_structure": "a calculated one from the Materials Project"}, "ground_state": {"method": "r²SCAN", "program": "dft", "energy_above_hull_meV_per_atom": 3, "magnetic_order": "none"}, "notes_on_the_results": {"notes": ["Without the coupling, the valence edge at Γ is a threefold level. With it, the edge there is fourfold, counting spins, and a twofold level lies 88 meV lower, which is the split-off energy.", "Without the coupling, the conduction edge isn't a threefold level that lies clear of the other bands, so it gets no split-off energy.", "The remaining notes are on the crystal's structure and ground state.", "Learned potentials relaxed some other structures of this formula and put them higher, and DFT didn't calculate them, so one may still be lower.", "At its size, the gap in r²SCAN is typically 20 to 40% too narrow, by our tests, and can be under half the real one."]}, "run_times": {"this_property": ["r²SCAN+SOC single point with band energies (14 atoms, 4×4×4 k-mesh, with a search for the band edges): 24 s on 16 vCPUs (AMD EPYC)."]}}